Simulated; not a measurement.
{"formula": "ScSI", "space_group": "Pmmn", "property": "each d shell's own U and V, and the gap and moments with them", "method": {"name": "linear response for U and V in r²SCAN, starting from the crystal as relaxed in r²SCAN+rVV10", "program": "dft", "settings": {"element": "Sc"}, "run_in": "r²SCAN+U+V", "as_run": ["The DFT code calculated U and V by linear response in r²SCAN, without spin and with no atom moved, and repeated that until they were self-consistent."], "by_quantity": ["band gap: r²SCAN with its own U and V"], "in_general": "U, the repulsion within a d shell, and V, that with the ligands' p shells, come from their occupations' response to shifted levels, self-consistently in r²SCAN, on the ground state's structure and magnetic order. A U belongs to its functional and orbitals, here the 2+ ions'. Gaps missed measured ones by 0.4 eV on average in chlorides, bromides and chalcogenides, and 1 in oxides. MnF₂'s is over 3 eV too narrow. The DFT code calculates the states, their responses and each U and V. Our own scripts take means, gaps and orbitals' shares from its outputs, and the middle of any V that it gives only as a range.", "caveats": ["U and V are calculated, but the orbitals on which they act were chosen here partly for giving gaps nearer to some measured ones, perhaps including this crystal's."]}, "notes": ["The DFT code calculated U and V by linear response in r²SCAN, without spin and with no atom moved, and repeated that until they were self-consistent."], "structure": {"origin_choice": 2, "cell": {"a": 3.901, "b": 5.07, "c": 8.939}, "sites": [["Sc", "2a", 0.25, 0.25, 0.1122], ["S", "2b", 0.25, 0.75, 0.0767], ["I", "2b", 0.25, 0.75, 0.6512]], "relaxed_in": "r²SCAN+rVV10", "starting_structure": "a calculated one, made by putting other elements into a structure from the Materials Project or the Crystallography Open Database and relaxing it with the learned potential PET-OMat"}, "values": {"mean_U_by_linear_response_in_r²SCAN_in_eV": 4.02, "mean_V_to_the_ligands_by_linear_response_in_r²SCAN_in_eV": 0.27, "band_gap_by_r²SCAN+U+V_in_eV": 2.88, "band_gap_by_r²SCAN+U_with_its_own_U_and_no_V_in_eV": 2.83, "largest_moment_of_an_atom_by_r²SCAN+U+V_in_μB": 0}, "notes_on_the_results": {"notes": ["U: Sc 4.02 eV. V: Sc–I 0.10 eV at 2.88 Å; Sc–S 0.43 eV at 2.55 Å and 0.27 eV at 2.58 Å.", "Raising the d levels of one Sc atom drives electrons out of its shell at 0.274 per eV with the potential held, and at 0.130 once the other electrons have responded. U is roughly the difference of those two rates' reciprocals.", "Occupations of the natural d orbitals, out of 1: Sc, 1.12 electrons, 0.20 × 2, 0.05 × 3 of each spin.", "Band gap: U and V give 2.88 eV, the same U alone gives 2.83 eV, and plain r²SCAN gives 2.00 eV.", "Within 0.3 eV of the k-mesh's band edges, the valence band is 70% I p, 25% S p and 3% Sc d, and the conduction band 82% Sc d, 4% S p and 3% I p. Here d is counted on the 2+ ions' orbitals."]}, "run_times": {"this_calculation": ["r²SCAN+U+V self-consistent Hubbard parameters by DFPT with ground states and bands (6 atoms, 18 k-points, 18-point q-mesh): 3.4 min on 4 vCPUs (AMD EPYC)."]}}